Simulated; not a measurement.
{"formula": "BaIn2P2", "space_group": "P2_1/c", "property": "spin–orbit splittings at the band edges", "method": {"name": "r²SCAN with spin–orbit coupling", "program": "dft", "known_error": "In our tests on 11 semiconductors with no atom heavier than tellurium, r²SCAN's split-off energies were typically 5% under the measured ones (in Carrier and Wei, arXiv:cond-mat/0403409), while its gaps are usually too narrow, and its spin splittings have had only one test against measurement (Sakano et al., arXiv:1205.3005)."}, "notes": ["The bands, and so the gap, were made self-consistent with spin–orbit coupling, with no atom moved.", "The crystal has an inversion, which with time reversal keeps every level twofold, so no band's spins are split.", "Coordinates of k are in the reciprocal axes of the conventional cell.", "The remaining notes are on the crystal's structure and ground state.", "The gap in r²SCAN+rVV10 is typically 20 to 30% too narrow, by our tests."], "values": {"r²SCAN_gap_without_the_coupling_eV": 1.47, "r²SCAN_gap_with_the_coupling_eV": 1.46, "valence_top_at": "near k = (0.19, 0.25, −0.19)", "conduction_bottom_at": "near k = (0.35, 0, −0.02)", "valence_spin_splitting_meV": 0, "valence_spin_splitting_coefficient_α_eV_Å": 0, "conduction_spin_splitting_meV": 0, "conduction_spin_splitting_coefficient_α_eV_Å": 0}, "structure": {"cell": {"a": 7.562, "b": 10.301, "c": 7.873, "beta": 116.52}, "sites": [["Ba", "4e", 0.0803, 0.1039, 0.2671], ["In", "4e", 0.425, 0.7124, 0.8781], ["In", "4e", 0.4316, 0.0106, 0.76], ["P", "4e", 0.2038, 0.6769, 0.0461], ["P", "4e", 0.2802, 0.1174, 0.9646]], "relaxed_in": "r²SCAN+rVV10", "starting_structure": "a guess, made by putting other elements into another crystal's structure, and relaxing or resizing it with learned potentials"}, "ground_state": {"method": "r²SCAN+rVV10", "program": "dft", "energy_above_hull_meV_per_atom": 35, "magnetic_order": "none"}, "notes_on_the_results": {"notes": ["Without the coupling, neither edge is a threefold level that lies clear of the other bands, so no split-off energy is given.", "The remaining notes are on the crystal's structure and ground state.", "The crystal lies 35 meV per atom above another structure of this formula, a measured one (COD 2017325) in space group P2_1/m."]}, "run_times": {"this_property": ["r²SCAN single point (20 atoms, 3×3×3 k-mesh): 21 s on 4 vCPUs (Intel Xeon).", "r²SCAN single point (20 atoms, 90 k-points): 23 s on 16 vCPUs (Intel Xeon).", "r²SCAN single point with band energies, 5 runs (20 atoms, 3×3×3 k-mesh): from 12 s (bands at 15 k-points) to 22 s (bands at 60 k-points) on 16 vCPUs, summing to 84 s.", "r²SCAN+SOC single point with band energies (20 atoms, 3×3×3 k-mesh, with a search for the band edges over many further k-points): 18 s on 16 vCPUs (AMD EPYC).", "Together these used 35 vCPU-minutes."]}}